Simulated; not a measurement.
{"series": "on amorphous InGaZnO₄ with 6.9 OH per nm²: first SnL₄ binds at O–H and loses L as HL; and in this step H₂O replaces the grafted group's L with OH, releasing HL", "what_changes": "the ligand L", "about": "These values are gathered from the members' own records, and the series may have further members that aren't given here. A pair of members is compared in the methods that have both. The methods disagree on it if two put it in opposite orders, each by more than any stated margin, and it's otherwise too close to tell if one is within that margin. Signs are counted likewise. A percentage is null where the mean size is within the margin. Agreement between methods doesn't show that they're right.", "quantities": [{"quantity": "the barrier from the lowest earlier minimum on the surface to the saddle, in eV", "methods_and_checks": ["Plane-wave PAW DFT on slabs in the DFT code, with no zero-point terms. A learned potential proposed the structures, r²SCAN+rVV10 converged them, and any other method is a single point on those. This sort of step missed our check against measurements. Against 4 measured apparent activation energies, of silanes with silica's OH and of water with Al–CH₃, with zero-point terms added, r²SCAN+rVV10 was off by 0.27 eV on average (31% of their mean size), and too low in 2. On the same structures the error was 0.26 eV (30%) in HSE06-D3(BJ), 0.28 eV (33%) in rev-vdW-DF2, 0.48 eV (56%) in RPBE. Of 5 differences over 0.3 eV between those cases, r²SCAN+rVV10 had the right sign in 3, and was off by 0.45 eV (55%) on average. One reference was measured in supercritical CO₂, and one is our slope through two measured rates. No barrier of a metal precursor, or on a nitride, was checked. As a rough test of energies, one molecule's ligand exchanges in r²SCAN+rVV10 released this share of a whole cycle's measured heat, which includes the film's condensation: 72% for Al₂O₃. RPBE has no dispersion term, so can put a state that dispersion binds, as it does a large adsorbed molecule, far too high. The methods' agreement is therefore also counted without it."], "members": [{"member": "Br", "note": "Its own record lists a doubt. It counts from the gas bound at another site. It lies at whichever site of one amorphous patch its own search chose, so a difference from another member can be that of their sites. Its saddle is very loose, or another motion's.", "r²SCAN+rVV10": 1.58, "HSE06-D3(BJ)": 1.7, "rev-vdW-DF2": 1.42, "RPBE": 1.54, "ωB97M-V": 1.57}, {"member": "Me", "note": "Its own record lists a doubt. It lies at whichever site of one amorphous patch its own search chose, so a difference from another member can be that of their sites.", "r²SCAN+rVV10": 1.64, "HSE06-D3(BJ)": 1.61, "rev-vdW-DF2": 1.39, "RPBE": 0.83, "ωB97M-V": 1.84}, {"member": "NMe₂", "note": "No saddle was found, and the barrier is unknown."}, {"member": "OMe", "note": "Its own record lists a doubt. It counts from the gas bound at another site. It lies at whichever site of one amorphous patch its own search chose, so a difference from another member can be that of their sites.", "r²SCAN+rVV10": 1.01, "HSE06-D3(BJ)": 1.01, "rev-vdW-DF2": 0.95, "RPBE": 0.69, "ωB97M-V": 1.02}], "agreement": {"margin": 0.03, "all methods but RPBE": {"on_each_member's_sign": {"agree": 3, "disagree": 0}, "on_each_pair's_order": {"agree": 2, "disagree": 1}}, "all methods": {"on_each_member's_sign": {"agree": 3, "disagree": 0}, "on_each_pair's_order": {"agree": 2, "disagree": 1}}, "HSE06-D3(BJ) against r²SCAN+rVV10": {"on_each_member's_sign": {"agree": 3, "disagree": 0}, "on_each_pair's_order": {"agree": 2, "disagree": 1}, "mean_difference": 0.03, "mean_absolute_difference_as_percent_of_the_mean_size": 3.5, "mean_absolute_difference_in_changes_between_members_as_percent_of_their_mean_size": 23.8}, "rev-vdW-DF2 against r²SCAN+rVV10": {"on_each_member's_sign": {"agree": 3, "disagree": 0}, "on_each_pair's_order": {"agree": 2, "disagree": 0, "too_close_to_tell": 1}, "mean_difference": -0.157, "mean_absolute_difference_as_percent_of_the_mean_size": 11.1, "mean_absolute_difference_in_changes_between_members_as_percent_of_their_mean_size": 30.2}, "ωB97M-V against r²SCAN+rVV10": {"on_each_member's_sign": {"agree": 3, "disagree": 0}, "on_each_pair's_order": {"agree": 3, "disagree": 0}, "mean_difference": 0.0667, "mean_absolute_difference_as_percent_of_the_mean_size": 5.2, "mean_absolute_difference_in_changes_between_members_as_percent_of_their_mean_size": 33.3}, "RPBE against r²SCAN+rVV10": {"on_each_member's_sign": {"agree": 3, "disagree": 0}, "on_each_pair's_order": {"agree": 2, "disagree": 1}, "mean_difference": -0.39, "mean_absolute_difference_as_percent_of_the_mean_size": 27.7, "mean_absolute_difference_in_changes_between_members_as_percent_of_their_mean_size": 122.2}}}, {"quantity": "the largest rise on the whole way from the reactants to the products, any desorption included, in eV", "methods_and_checks": ["Plane-wave PAW DFT on slabs in the DFT code, with no zero-point terms. A learned potential proposed the structures, r²SCAN+rVV10 converged them, and any other method is a single point on those. This sort of step missed our check against measurements. Against 4 measured apparent activation energies, of silanes with silica's OH and of water with Al–CH₃, with zero-point terms added, r²SCAN+rVV10 was off by 0.27 eV on average (31% of their mean size), and too low in 2. On the same structures the error was 0.26 eV (30%) in HSE06-D3(BJ), 0.28 eV (33%) in rev-vdW-DF2, 0.48 eV (56%) in RPBE. Of 5 differences over 0.3 eV between those cases, r²SCAN+rVV10 had the right sign in 3, and was off by 0.45 eV (55%) on average. One reference was measured in supercritical CO₂, and one is our slope through two measured rates. No barrier of a metal precursor, or on a nitride, was checked. As a rough test of energies, one molecule's ligand exchanges in r²SCAN+rVV10 released this share of a whole cycle's measured heat, which includes the film's condensation: 72% for Al₂O₃. RPBE has no dispersion term, so can put a state that dispersion binds, as it does a large adsorbed molecule, far too high. The methods' agreement is therefore also counted without it."], "members": [{"member": "Br", "note": "Its own record lists a doubt. It counts from the gas bound at another site. It lies at whichever site of one amorphous patch its own search chose, so a difference from another member can be that of their sites.", "r²SCAN+rVV10": 1.97, "HSE06-D3(BJ)": 2.14, "rev-vdW-DF2": 1.76, "RPBE": 1.54, "ωB97M-V": 1.93}, {"member": "Me", "note": "Its own record lists a doubt. It lies at whichever site of one amorphous patch its own search chose, so a difference from another member can be that of their sites.", "r²SCAN+rVV10": 1.64, "HSE06-D3(BJ)": 1.61, "rev-vdW-DF2": 1.39, "RPBE": 0.96, "ωB97M-V": 1.84}, {"member": "NMe₂", "note": "No saddle was found, and the barrier is unknown."}, {"member": "OMe", "note": "Its own record lists a doubt. It counts from the gas bound at another site. It lies at whichever site of one amorphous patch its own search chose, so a difference from another member can be that of their sites.", "r²SCAN+rVV10": 1.36, "HSE06-D3(BJ)": 1.2, "rev-vdW-DF2": 1.19, "RPBE": 0.69, "ωB97M-V": 1.27}], "agreement": {"margin": 0.03, "all methods but RPBE": {"on_each_member's_sign": {"agree": 3, "disagree": 0}, "on_each_pair's_order": {"agree": 3, "disagree": 0}}, "all methods": {"on_each_member's_sign": {"agree": 3, "disagree": 0}, "on_each_pair's_order": {"agree": 3, "disagree": 0}}, "HSE06-D3(BJ) against r²SCAN+rVV10": {"on_each_member's_sign": {"agree": 3, "disagree": 0}, "on_each_pair's_order": {"agree": 3, "disagree": 0}, "mean_difference": -0.00667, "mean_absolute_difference_as_percent_of_the_mean_size": 7.2, "mean_absolute_difference_in_changes_between_members_as_percent_of_their_mean_size": 54.1}, "rev-vdW-DF2 against r²SCAN+rVV10": {"on_each_member's_sign": {"agree": 3, "disagree": 0}, "on_each_pair's_order": {"agree": 3, "disagree": 0}, "mean_difference": -0.21, "mean_absolute_difference_as_percent_of_the_mean_size": 12.7, "mean_absolute_difference_in_changes_between_members_as_percent_of_their_mean_size": 13.1}, "ωB97M-V against r²SCAN+rVV10": {"on_each_member's_sign": {"agree": 3, "disagree": 0}, "on_each_pair's_order": {"agree": 3, "disagree": 0}, "mean_difference": 0.0233, "mean_absolute_difference_as_percent_of_the_mean_size": 6.6, "mean_absolute_difference_in_changes_between_members_as_percent_of_their_mean_size": 47.5}, "RPBE against r²SCAN+rVV10": {"on_each_member's_sign": {"agree": 3, "disagree": 0}, "on_each_pair's_order": {"agree": 3, "disagree": 0}, "mean_difference": -0.593, "mean_absolute_difference_as_percent_of_the_mean_size": 35.8, "mean_absolute_difference_in_changes_between_members_as_percent_of_their_mean_size": 41.0}}}, {"quantity": "the saddle's energy from the gas, in eV", "methods_and_checks": ["Plane-wave PAW DFT on slabs in the DFT code, with no zero-point terms. A learned potential proposed the structures, r²SCAN+rVV10 converged them, and any other method is a single point on those. This sort of step missed our check against measurements. Against 4 measured apparent activation energies, of silanes with silica's OH and of water with Al–CH₃, with zero-point terms added, r²SCAN+rVV10 was off by 0.27 eV on average (31% of their mean size), and too low in 2. On the same structures the error was 0.26 eV (30%) in HSE06-D3(BJ), 0.28 eV (33%) in rev-vdW-DF2, 0.48 eV (56%) in RPBE. Of 5 differences over 0.3 eV between those cases, r²SCAN+rVV10 had the right sign in 3, and was off by 0.45 eV (55%) on average. One reference was measured in supercritical CO₂, and one is our slope through two measured rates. No barrier of a metal precursor, or on a nitride, was checked. As a rough test of energies, one molecule's ligand exchanges in r²SCAN+rVV10 released this share of a whole cycle's measured heat, which includes the film's condensation: 72% for Al₂O₃. RPBE has no dispersion term, so can put a state that dispersion binds, as it does a large adsorbed molecule, far too high. The methods' agreement is therefore also counted without it."], "members": [{"member": "Br", "note": "Its own record lists a doubt. It lies at whichever site of one amorphous patch its own search chose, so a difference from another member can be that of their sites. Its saddle is very loose, or another motion's.", "r²SCAN+rVV10": 0.42, "HSE06-D3(BJ)": 0.56, "rev-vdW-DF2": 0.46, "RPBE": 0.92, "ωB97M-V": 0.48}, {"member": "Me", "note": "Its own record lists a doubt. It lies at whichever site of one amorphous patch its own search chose, so a difference from another member can be that of their sites.", "r²SCAN+rVV10": 0.78, "HSE06-D3(BJ)": 0.92, "rev-vdW-DF2": 0.74, "RPBE": 0.96, "ωB97M-V": 1.05}, {"member": "NMe₂", "note": "No saddle was found, and the barrier is unknown."}, {"member": "OMe", "note": "Its own record lists a doubt. It lies at whichever site of one amorphous patch its own search chose, so a difference from another member can be that of their sites.", "r²SCAN+rVV10": -0.13, "HSE06-D3(BJ)": 0.02, "rev-vdW-DF2": -0.04, "RPBE": 0.42, "ωB97M-V": 0.0}], "agreement": {"margin": 0.03, "all methods but RPBE": {"on_each_member's_sign": {"agree": 2, "disagree": 0, "too_close_to_tell": 1}, "on_each_pair's_order": {"agree": 3, "disagree": 0}}, "all methods": {"on_each_member's_sign": {"agree": 2, "disagree": 1}, "on_each_pair's_order": {"agree": 3, "disagree": 0}}, "HSE06-D3(BJ) against r²SCAN+rVV10": {"on_each_member's_sign": {"agree": 2, "disagree": 0, "too_close_to_tell": 1}, "on_each_pair's_order": {"agree": 3, "disagree": 0}, "mean_difference": 0.143, "mean_absolute_difference_as_percent_of_the_mean_size": 32.3, "mean_absolute_difference_in_changes_between_members_as_percent_of_their_mean_size": 1.1}, "rev-vdW-DF2 against r²SCAN+rVV10": {"on_each_member's_sign": {"agree": 3, "disagree": 0}, "on_each_pair's_order": {"agree": 3, "disagree": 0}, "mean_difference": 0.03, "mean_absolute_difference_as_percent_of_the_mean_size": 12.8, "mean_absolute_difference_in_changes_between_members_as_percent_of_their_mean_size": 14.3}, "ωB97M-V against r²SCAN+rVV10": {"on_each_member's_sign": {"agree": 2, "disagree": 0, "too_close_to_tell": 1}, "on_each_pair's_order": {"agree": 3, "disagree": 0}, "mean_difference": 0.153, "mean_absolute_difference_as_percent_of_the_mean_size": 34.6, "mean_absolute_difference_in_changes_between_members_as_percent_of_their_mean_size": 23.1}, "RPBE against r²SCAN+rVV10": {"on_each_member's_sign": {"agree": 2, "disagree": 1}, "on_each_pair's_order": {"agree": 3, "disagree": 0}, "mean_difference": 0.41, "mean_absolute_difference_as_percent_of_the_mean_size": 92.5, "mean_absolute_difference_in_changes_between_members_as_percent_of_their_mean_size": 40.7}}}, {"quantity": "the adsorption energy, in eV", "methods_and_checks": ["Plane-wave PAW DFT on slabs in the DFT code, with no zero-point terms. A learned potential proposed the structures, r²SCAN+rVV10 converged them, and any other method is a single point on those. This sort of step missed our check against measurements. Against 4 measured apparent activation energies, of silanes with silica's OH and of water with Al–CH₃, with zero-point terms added, r²SCAN+rVV10 was off by 0.27 eV on average (31% of their mean size), and too low in 2. On the same structures the error was 0.26 eV (30%) in HSE06-D3(BJ), 0.28 eV (33%) in rev-vdW-DF2, 0.48 eV (56%) in RPBE. Of 5 differences over 0.3 eV between those cases, r²SCAN+rVV10 had the right sign in 3, and was off by 0.45 eV (55%) on average. One reference was measured in supercritical CO₂, and one is our slope through two measured rates. No barrier of a metal precursor, or on a nitride, was checked. As a rough test of energies, one molecule's ligand exchanges in r²SCAN+rVV10 released this share of a whole cycle's measured heat, which includes the film's condensation: 72% for Al₂O₃. RPBE has no dispersion term, so can put a state that dispersion binds, as it does a large adsorbed molecule, far too high. The methods' agreement is therefore also counted without it."], "members": [{"member": "Br", "note": "Its own record lists a doubt. In its adsorbed state a bond of the surface's own has already changed. It lies at whichever site of one amorphous patch its own search chose, so a difference from another member can be that of their sites.", "r²SCAN+rVV10": -1.16, "HSE06-D3(BJ)": -1.14, "rev-vdW-DF2": -0.96, "RPBE": -0.63, "ωB97M-V": -1.08}, {"member": "Me", "note": "Its own record lists a doubt. It lies at whichever site of one amorphous patch its own search chose, so a difference from another member can be that of their sites.", "r²SCAN+rVV10": -0.86, "HSE06-D3(BJ)": -0.69, "rev-vdW-DF2": -0.65, "RPBE": 0.13, "ωB97M-V": -0.79}, {"member": "NMe₂", "note": "It lies at whichever site of one amorphous patch its own search chose, so a difference from another member can be that of their sites.", "r²SCAN+rVV10": -0.98, "HSE06-D3(BJ)": -0.93, "rev-vdW-DF2": -0.89, "RPBE": -0.35}, {"member": "OMe", "note": "Its own record lists a doubt. In its adsorbed state a bond of the surface's own has already changed. It lies at whichever site of one amorphous patch its own search chose, so a difference from another member can be that of their sites.", "r²SCAN+rVV10": -1.13, "HSE06-D3(BJ)": -0.99, "rev-vdW-DF2": -0.99, "RPBE": -0.27, "ωB97M-V": -1.02}], "agreement": {"margin": 0.03, "all methods but RPBE": {"on_each_member's_sign": {"agree": 4, "disagree": 0}, "on_each_pair's_order": {"agree": 5, "disagree": 0, "too_close_to_tell": 1}}, "all methods": {"on_each_member's_sign": {"agree": 3, "disagree": 1}, "on_each_pair's_order": {"agree": 4, "disagree": 1, "too_close_to_tell": 1}}, "HSE06-D3(BJ) against r²SCAN+rVV10": {"on_each_member's_sign": {"agree": 4, "disagree": 0}, "on_each_pair's_order": {"agree": 5, "disagree": 0, "too_close_to_tell": 1}, "mean_difference": 0.095, "mean_absolute_difference_as_percent_of_the_mean_size": 9.2, "mean_absolute_difference_in_changes_between_members_as_percent_of_their_mean_size": 51.4}, "rev-vdW-DF2 against r²SCAN+rVV10": {"on_each_member's_sign": {"agree": 4, "disagree": 0}, "on_each_pair's_order": {"agree": 5, "disagree": 0, "too_close_to_tell": 1}, "mean_difference": 0.16, "mean_absolute_difference_as_percent_of_the_mean_size": 15.5, "mean_absolute_difference_in_changes_between_members_as_percent_of_their_mean_size": 40.0}, "ωB97M-V against r²SCAN+rVV10": {"on_each_member's_sign": {"agree": 3, "disagree": 0}, "on_each_pair's_order": {"agree": 2, "disagree": 0, "too_close_to_tell": 1}, "mean_difference": 0.0867, "mean_absolute_difference_as_percent_of_the_mean_size": 8.3, "mean_absolute_difference_in_changes_between_members_as_percent_of_their_mean_size": 13.3}, "RPBE against r²SCAN+rVV10": {"on_each_member's_sign": {"agree": 3, "disagree": 1}, "on_each_pair's_order": {"agree": 4, "disagree": 1, "too_close_to_tell": 1}, "mean_difference": 0.752, "mean_absolute_difference_as_percent_of_the_mean_size": 72.9, "mean_absolute_difference_in_changes_between_members_as_percent_of_their_mean_size": 153.3}}}, {"quantity": "the reaction energy, in eV", "methods_and_checks": ["Plane-wave PAW DFT on slabs in the DFT code, with no zero-point terms. A learned potential proposed the structures, r²SCAN+rVV10 converged them, and any other method is a single point on those. This sort of step missed our check against measurements. Against 4 measured apparent activation energies, of silanes with silica's OH and of water with Al–CH₃, with zero-point terms added, r²SCAN+rVV10 was off by 0.27 eV on average (31% of their mean size), and too low in 2. On the same structures the error was 0.26 eV (30%) in HSE06-D3(BJ), 0.28 eV (33%) in rev-vdW-DF2, 0.48 eV (56%) in RPBE. Of 5 differences over 0.3 eV between those cases, r²SCAN+rVV10 had the right sign in 3, and was off by 0.45 eV (55%) on average. One reference was measured in supercritical CO₂, and one is our slope through two measured rates. No barrier of a metal precursor, or on a nitride, was checked. As a rough test of energies, one molecule's ligand exchanges in r²SCAN+rVV10 released this share of a whole cycle's measured heat, which includes the film's condensation: 72% for Al₂O₃. RPBE has no dispersion term, so can put a state that dispersion binds, as it does a large adsorbed molecule, far too high. The methods' agreement is therefore also counted without it."], "members": [{"member": "Br", "note": "Its own record lists a doubt. It lies at whichever site of one amorphous patch its own search chose, so a difference from another member can be that of their sites.", "r²SCAN+rVV10": 0.32, "HSE06-D3(BJ)": 0.45, "rev-vdW-DF2": 0.31, "RPBE": 0.05, "ωB97M-V": 0.32}, {"member": "Me", "note": "Its own record lists a doubt. It lies at whichever site of one amorphous patch its own search chose, so a difference from another member can be that of their sites.", "r²SCAN+rVV10": -0.93, "HSE06-D3(BJ)": -0.8, "rev-vdW-DF2": -0.9, "RPBE": -0.88, "ωB97M-V": -0.82}, {"member": "NMe₂", "note": "In RPBE another of its products lies lower. It lies at whichever site of one amorphous patch its own search chose, so a difference from another member can be that of their sites.", "r²SCAN+rVV10": -0.44, "HSE06-D3(BJ)": -0.38, "rev-vdW-DF2": -0.4, "RPBE": -0.69}, {"member": "OMe", "note": "Its own record lists a doubt. In RPBE another of its products lies lower. It lies at whichever site of one amorphous patch its own search chose, so a difference from another member can be that of their sites.", "r²SCAN+rVV10": -0.01, "HSE06-D3(BJ)": 0.0, "rev-vdW-DF2": -0.01, "RPBE": -0.08, "ωB97M-V": 0.0}], "agreement": {"margin": 0.03, "all methods but RPBE": {"on_each_member's_sign": {"agree": 3, "disagree": 0, "too_close_to_tell": 1}, "on_each_pair's_order": {"agree": 6, "disagree": 0}}, "all methods": {"on_each_member's_sign": {"agree": 3, "disagree": 0, "too_close_to_tell": 1}, "on_each_pair's_order": {"agree": 6, "disagree": 0}}, "HSE06-D3(BJ) against r²SCAN+rVV10": {"on_each_member's_sign": {"agree": 3, "disagree": 0, "too_close_to_tell": 1}, "on_each_pair's_order": {"agree": 6, "disagree": 0}, "mean_difference": 0.0825, "mean_absolute_difference_as_percent_of_the_mean_size": 19.4, "mean_absolute_difference_in_changes_between_members_as_percent_of_their_mean_size": 10.3}, "rev-vdW-DF2 against r²SCAN+rVV10": {"on_each_member's_sign": {"agree": 3, "disagree": 0, "too_close_to_tell": 1}, "on_each_pair's_order": {"agree": 6, "disagree": 0}, "mean_difference": 0.015, "mean_absolute_difference_as_percent_of_the_mean_size": 4.7, "mean_absolute_difference_in_changes_between_members_as_percent_of_their_mean_size": 4.3}, "ωB97M-V against r²SCAN+rVV10": {"on_each_member's_sign": {"agree": 2, "disagree": 0, "too_close_to_tell": 1}, "on_each_pair's_order": {"agree": 3, "disagree": 0}, "mean_difference": 0.04, "mean_absolute_difference_as_percent_of_the_mean_size": 9.5, "mean_absolute_difference_in_changes_between_members_as_percent_of_their_mean_size": 8.8}, "RPBE against r²SCAN+rVV10": {"on_each_member's_sign": {"agree": 3, "disagree": 0, "too_close_to_tell": 1}, "on_each_pair's_order": {"agree": 6, "disagree": 0}, "mean_difference": -0.135, "mean_absolute_difference_as_percent_of_the_mean_size": 37.6, "mean_absolute_difference_in_changes_between_members_as_percent_of_their_mean_size": 27.3}}}]}